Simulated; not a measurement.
{"formula": "FePd6Al", "space_group": "Cmmm", "property": "relaxed structure and formation energy", "method": {"name": "r²SCAN", "program": "dft", "known_error": "On magnetic metals in our tests, it missed measured formation enthalpies by 0.08 eV per atom and volumes by 2% on average. Its competing phases and elements may have used any of our builds. Put on one zero, their energies agreed within 0.13 meV per atom in nine of ten, but about one magnetic run in fifty ended in another state."}, "notes": ["The hull is built from a list of measured and predicted phases of these elements, in the same method. Most of those were relaxed by a learned potential and then loosely by DFT, which in a few left the potential's cell as it was.", "In our tests the cohesive energies of 22 transition metals missed by 0.4 eV per atom on average, and a compound carries its elements' errors in proportion.", "The states at the Fermi level are averaged over about 0.1 eV.", "A label such as Pd1 counts that element's sites, in the structure's order.", "The formation energy is relative to ferromagnetic bcc Fe, fcc Pd (ferromagnetic in r²SCAN, unlike the real metal; the moments lower that metal by about 10 meV per Pd atom) and fcc Al.", "Our list of phases has no other structure of this formula, so none was compared.", "r²SCAN puts the magnetic metals Cr, Fe and Co too low in energy beside many of their compounds, so one that has been made can seem unstable, most of all where that element is among its competing phases. In our tests, the formation energies of CoSb, Co₂P, Zr₂Co, HfCo₂, FeGe, FeSi and Cr₃Si lay about 0.1 to 0.2 eV per atom above measured ones, but those of Pt's alloys with Cr or Fe (CrPt₃, FePt, FePt₃ and Fe₃Pt) lay about as far below.", "r²SCAN can give a metal moments that are too large, or that the real one lacks, and can choose the wrong order."], "values": {"formation_energy_eV_per_atom": -0.383, "energy_above_hull_meV_per_atom": 25, "cohesive_energy_eV_per_atom": 4.49, "band_gap_eV": 0.0, "states_at_fermi_level_per_eV_per_atom": 0.46, "unenhanced_sommerfeld_coefficient_mJ_per_K2_per_mol_of_atoms": 1.08, "density_g_per_cm3": 10.31, "volume_Å3_per_atom": 14.52, "magnetic_order": "ferromagnetic", "kind_of_order_is_decided_in_this_method": true, "net_moment_μB_per_formula_unit": 4.33, "dimensions_of_bonding": 3, "is_polar": false, "nearest_neighbours_Å": {"Pd–Al": 2.52, "Fe–Pd": 2.57}, "neighbours": {"Fe": "12 Pd (4 at 2.57, 4 at 2.69 and 4 at 2.97 Å) [cuboctahedron]", "Pd1": "2 Al at 2.69 Å, 2 Fe at 2.69 Å and 8 Pd (4 at 2.76 and 4 at 2.81 Å) [cuboctahedron]", "Pd2": "2 Al at 2.52 Å, 9 Pd at 2.73 to 3.07 Å and 2 Fe at 2.97 Å", "Pd3": "2 Fe at 2.57 Å, 8 Pd (2 at 2.73, 2 at 2.74 and 4 at 2.76 Å) and 2 Al at 3.03 Å", "Al": "12 Pd (4 at 2.52, 4 at 2.69 and 4 at 3.03 Å) [distorted cuboctahedron]"}, "shortest_distances_of_other_pairs_Å": {"Fe–Al": 3.73}, "lowest_mixture_of_other_formulas": [{"formula": "Fe2Pd7", "space_group": "Fmmm", "share_of_atoms": 0.562, "formation_energy_eV_per_atom": -0.157, "structure_is_by_analogy": true}, {"formula": "Pd5Al2", "space_group": "Pnma", "share_of_atoms": 0.438, "formation_energy_eV_per_atom": -0.731, "structure_is_by_analogy": true}], "energy_above_that_mixture_meV_per_atom": 25}, "structure": {"cell": {"a": 7.46, "b": 7.769, "c": 4.009}, "sites": [["Fe", "2a", 0, 0, 0], ["Pd", "4e", 0.25, 0.25, 0], ["Pd", "4h", 0.2943, 0, 0.5], ["Pd", "4j", 0, 0.208, 0.5], ["Al", "2b", 0.5, 0, 0]], "relaxed_in": "r²SCAN", "before_relaxation": {"source": "a calculated one from the Alexandria database", "space_group": "Cmmm", "cell": {"a": 7.703, "b": 7.861, "c": 3.913}, "sites": [["Fe", "2a", 0, 0, 0], ["Pd", "4e", 0.25, 0.25, 0], ["Pd", "4h", 0.2638, 0, 0.5], ["Pd", "4j", 0, 0.2357, 0.5], ["Al", "2b", 0.5, 0, 0]]}}, "notes_on_the_results": {"notes": ["DFT reaches this structure both by itself and after a learned potential has taken the relaxation's first steps. No distortion of lower symmetry was looked for, except any that an order of spins or orbitals brings, so the crystal may be unstable against one."]}, "run_times": {"relaxation_and_ground_state": ["The learned potential PET-OMat, first guess at the structure, which DFT may not use (8 atoms): 9 s on 4 vCPUs (AMD EPYC).", "r²SCAN single point, 6 runs (8 atoms): from 11 s (72 k-points, spin-polarised) to 16 s (384 k-points, spin-polarised, light settings) on 4 vCPUs (AMD EPYC), summing to 82 s.", "r²SCAN single point, 10 runs (spin-polarised): from 11 s (16 atoms, 192 k-points, light settings) to 32 s (32 atoms, 96 k-points, light settings) on 16 vCPUs (AMD EPYC), summing to 3.1 min.", "r²SCAN relaxation, 5 runs (spin-polarised, 5 steps): from 10 s (8 atoms, 128 k-points) to 48 s (16 atoms, 384 k-points) on 16 vCPUs (AMD EPYC), summing to 1.9 min.", "r²SCAN single point with band energies (8 atoms, 768 k-points, bands at 283 k-points, spin-polarised): 20 s on 16 vCPUs (AMD EPYC).", "Together these used 92 vCPU-minutes."]}}